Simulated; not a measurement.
{"formula": "Na2HgSiS4", "space_group": "I-4", "property": "effective masses", "method": {"name": "r²SCAN+rVV10 without spin–orbit coupling or phonons, as the bare bands' conductivity masses, averaged over each edge's carriers at 300 K", "program": "The DFT code and BoltzTraP2 26.3.1", "known_error": "In our tests against HSE06 with spin–orbit coupling, r²SCAN's mean masses were 8% off for the electrons of 12 semiconductors and 13% off for the holes of nine, which were mostly too light."}, "notes": ["A carrier's mass is the harmonic mean over directions.", "The distance to the next band is the least at one k-point, among the states within 0.1 eV of the edge.", "Coordinates of k are in the reciprocal axes of the conventional cell.", "The remaining notes are on the crystal's structure and ground state.", "The gap in r²SCAN+rVV10 is typically 20 to 30% too narrow, by our tests."], "structure": {"cell": {"a": 6.337, "c": 9.466}, "sites": [["Na", "2a", 0, 0, 0], ["Na", "2c", 0, 0.5, 0.25], ["Hg", "2b", 0, 0, 0.5], ["Si", "2d", 0, 0.5, 0.75], ["S", "8g", 0.1954, 0.2881, 0.6345]], "relaxed_in": "r²SCAN+rVV10", "starting_structure": "a calculated one, made by putting other elements into a structure from the Materials Project or the Crystallography Open Database and relaxing it with the learned potential PET-OMat"}, "values": {"electron_mass_mₑ": 0.37, "electron_masses_by_direction_mₑ": {"in the ab plane": 0.37, "along c": 0.38}, "electron_density_of_states_mass_mₑ": 0.36, "effective_density_of_conduction_states_at_300_K_per_cm3": 5.4e+18, "conduction_bottom_at": "Γ", "distance_to_the_next_conduction_band_eV": 1.47, "hole_mass_mₑ": 1.7, "hole_masses_by_direction_mₑ": {"in the ab plane": 1.5, "along c": 2.5}, "hole_density_of_states_mass_mₑ": 2.8, "effective_density_of_valence_states_at_300_K_per_cm3": 1.2e+20, "valence_top_at": "zone-boundary point k = (0.5, 0.5, 0)", "distance_to_the_next_valence_band_eV": 0.27}, "ground_state": {"method": "r²SCAN+rVV10", "program": "dft", "energy_above_hull_meV_per_atom": 35, "magnetic_order": "none"}, "notes_on_the_results": {"notes": ["The remaining notes are on the crystal's structure and ground state.", "The crystal's relaxation began in space group C2 with 8 atoms in the primitive cell, and ended within 0.03 Å of the higher symmetry of space group I-4."]}, "run_times": {"this_property": ["r²SCAN+rVV10 single point with band energies, 5 runs (8 atoms, 48 k-points): from 7 s to 19 s (both of those: bands at 320 k-points) on 16 vCPUs, summing to 61 s.", "BoltzTraP2, band interpolation and Boltzmann transport (8 atoms, 4 bands, 600 irreducible k-points): 8 s on 4 vCPUs (AMD EPYC).", "Together these used 17 vCPU-minutes."]}}